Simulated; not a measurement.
{"formula": "CdSe", "space_group": "F-43m", "property": "surface energy and band edges", "of": {"face": "(1 0 0)", "termination": "half a plane of Cd, with Se at 1.52 Å beneath it as cut"}, "method": {"name": "r²SCAN+rVV10 on a slab, with HSE06 for the band edges that are marked so", "program": "dft", "known_error": "In our tests on ten faces, ionisation energies were on average 0.4 eV off in HSE06 and 0.8 in r²SCAN, and up to 1.1 and 1.7 too low (MgO), and seven faces' affinities 0.3 and 0.4 eV off on average, and up to 0.9 and 1.2; the surface energy is untested."}, "notes": ["The cut leaves half of one plane on each side, and a face that ends in a whole plane can have very different values.", "The cut breaks 10.7 Cd–Se (2.64 Å) bonds per nm², for the two new faces together.", "The slab is bare and stoichiometric. A learned potential (PET-OMat) chose its cut and starting positions, from which r²SCAN+rVV10 relaxed it, with its middle held. A reconstruction may have been missed."], "caution": "Some of these results are doubtful; see the notes after them.", "values": {"surface_energy_J_per_m2": 0.57, "ionisation_energy_eV": 5.67, "electron_affinity_eV": 4.65, "ionisation_energy_hse06_eV": 5.94, "electron_affinity_hse06_eV": 4.41, "gap_at_face_eV": 1.02, "tensile_surface_stress_averaged_over_directions_N_per_m": 0.1, "outer_atoms_move_out_from_slab_middle_A": {"Cd": -1.32}}, "measured": ["Measured on CdSe (P63mc): electron affinity 4.95 eV (approximate value).", "Measured on CdSe (wurtzite, P63mc): electron affinity 4.95 eV (300 K).", "Measured on CdSe (wurtzite, P63mc): ionisation energy 6.62 eV (photothreshold).", "Measured on CdSe (P63mc): ionisation energy 6.62 eV (photoemission).", "Measured on CdSe (P63mc): ionisation energy 6.65 eV."], "structure": {"cell": {"a": 6.102}, "sites": [["Cd", "4a", 0, 0, 0], ["Se", "4c", 0.25, 0.25, 0.25]], "relaxed_in": "r²SCAN+rVV10", "starting_structure": "a calculated one from the Materials Project", "slab": {"atoms": 28, "thickness_A": 21.4, "surface_cell": {"a": 6.1, "b": 6.1, "gamma": 90.0}}}, "ground_state": {"method": "r²SCAN+rVV10", "program": "dft", "energy_above_hull_meV_per_atom": 0, "magnetic_order": "none"}, "notes_on_the_results": {"notes": ["Relaxing moves Cd atoms by up to 1.3 Å, so the values are of a face that has rearranged, and may no longer end as it was cut.", "The remaining notes are on the crystal's structure and ground state.", "At its size, the gap in r²SCAN+rVV10 is typically 20 to 40% too narrow, by our tests, and can be under half the real one."]}, "run_times": {"this_property": ["The learned potential PET-OMat, screening and relaxations of candidate slabs, 4 runs (at most 128 atoms): from 20 s (1 face) to 1.7 min (7 faces) on 16 vCPUs (AMD EPYC), summing to 4.2 min.", "r²SCAN+rVV10 relaxation in a fixed cell, 4 runs (cell with vacuum): from 38 s (14 atoms, 12 k-points, 4 steps) to 2.0 min (20 atoms, 12 k-points, 5 steps) on 16 vCPUs, summing to 4.8 min.", "r²SCAN+rVV10 single point, 10 runs: from 5 s (2 atoms, 240 k-points) to 2.7 min (20 atoms, 20 k-points, cell with vacuum) on 4 vCPUs, summing to 7.2 min.", "r²SCAN+rVV10 single point, 9 runs: from 26 s (2 atoms, 3,666 k-points) to 8.2 min (30 atoms, 78 k-points, cell with vacuum) on 16 vCPUs, summing to 22 min.", "r²SCAN+rVV10 single point (72 atoms, 42 k-points, cell with vacuum): 8.1 min on 32 vCPUs (AMD EPYC).", "r²SCAN+rVV10 single point with band energies, 2 runs (cell with vacuum): 61 s (28 atoms, 16 k-points, bands at 16 k-points) and 62 s (20 atoms, 20 k-points, bands at 26 k-points) on 16 vCPUs (AMD EPYC).", "r²SCAN+rVV10 single point with band energies, 2 runs (2 atoms, bands at 1 k-point): 2 s (7×7×7 k-mesh) and 2 s (5×5×5 k-mesh) on 4 vCPUs.", "HSE06 single point with band energies (2 atoms, 7×7×7 k-mesh, bands at 1 k-point): 20 s on 16 vCPUs (Intel Xeon).", "HSE06 single point, 2 runs (cell with vacuum): 2.0 min (14 atoms, 6 k-points) and 2.4 min (20 atoms, 4 k-points) on 16 vCPUs (AMD EPYC).", "Together these used 15 vCPU-hours.", "These runs were for 5 cuts of its faces together."]}}